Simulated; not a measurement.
{"formula": "AgNiPuO6", "space_group": "P-31c", "property": "orbital make-up of the electronic states", "method": {"name": "r²SCAN+U (U = 2.4 eV on Ni and 1 eV on Pu), with Löwdin's projections of the states", "program": "dft", "known_error": "We haven't tested it with a U on an f shell, and without a U another choice of orbitals often changes a share by 10 to 60% of itself, and typically moves a centre by 0.1 eV, or by 0.3 for an early metal's d and 0.7 for a metal's p."}, "notes": ["The DFT code projects the states on free atoms' orbitals, made orthogonal by Löwdin's method, and our own script averages over energy, so counts and shares are approximate.", "A shell's centre is the mean energy of the middle 80% of its filled states, over all its element's atoms, and its marks are the means around their 10% and 90% points. Its count includes its share of the bonds, so a formally empty shell has one too.", "What a shell has below the lowest energy that is counted, as in the 2s bands of N, O and F, is left out, so its count can be short.", "Energies are from the Fermi level, and states are counted down to −12 eV. A shell may have gaps between its marks, so its centre is a mean and needn't be a level. Weight in a distant band can pull a mark far out, and the centre too.", "The U lowers the filled states of the shell that it acts on and raises the empty ones, so these figures depend on its size.", "In reality the 5f states of Pu are much changed by spin–orbit coupling and by correlation, which are left out, so their figures are only a rough guide.", "Densities of states are of both spins, and are converged to about 5%, except beside narrow peaks and in dips. Those at the Fermi level are averaged over about 0.1 eV, so beside a steep edge they take in its tail.", "The rest of the states lies in shells that aren't named, such as most elements' outer s, or in no orbital, as between the atoms. Most metals' empty p shells aren't projected on, so their neighbours' counts and shares take in part of that weight.", "The d shell of Pu is wide enough to take in part of the neighbours' states, so its weight in the filled states and at the Fermi level can be too high.", "The remaining notes are on the crystal's structure and ground state.", "r²SCAN+U can choose the wrong magnetic order, or give one to a crystal that really has none."], "caution": "The crystal's structure or ground state is in some doubt; see the notes after the results.", "structure": {"cell": {"a": 5.175, "c": 9.349}, "sites": [["Ag", "2b", 0, 0, 0], ["Ni", "2c", "1/3", "2/3", 0.25], ["Pu", "2d", "2/3", "1/3", 0.25], ["O", "12i", 0.0012, 0.3481, 0.6349]], "relaxed_in": "r²SCAN+U (U = 2.4 eV on Ni and 1 eV on Pu)", "starting_structure": "a calculated one from the Alexandria database"}, "values": {"filled_shells": {"Ag 4d": {"electrons_per_atom": 9.2, "centre_eV": -3.65, "lower_mark_eV": -5.6, "upper_mark_eV": -1.4}, "Ni 3d": {"electrons_per_atom": 8.1, "centre_eV": -3.27, "lower_mark_eV": -5.6, "upper_mark_eV": -1.1}, "Pu 6d": {"electrons_per_atom": 1.6, "centre_eV": -4.43, "lower_mark_eV": -6.0, "upper_mark_eV": -2.0}, "Pu 5f": {"electrons_per_atom": 4.7, "centre_eV": -2.45, "lower_mark_eV": -4.5, "upper_mark_eV": -1.2}, "O 2p": {"electrons_per_atom": 4.6, "centre_eV": -3.14, "lower_mark_eV": -5.5, "upper_mark_eV": -0.9}}, "states_at_the_fermi_level_per_eV_per_atom": 0.13, "mean_states_per_eV_per_atom_in_ranges_from_the_fermi_level": {"−1.5 to 0 eV": 0.65, "−0.3 to 0 eV": 0.52, "0 to 0.3 eV": 0.21, "0 to 1.5 eV": 0.29}, "shares_at_the_fermi_level_percent": {"O 2p": 52, "Ag 4d": 20, "Pu 5f": 13, "Ni 3d": 10, "Pu 6d": 1, "the rest": 4}, "states_at_the_fermi_level_per_eV_per_atom_of_its_element": {"Ag 4d": 0.24, "Ni 3d": 0.12, "Pu 6d": 0.007, "Pu 5f": 0.15, "O 2p": 0.1}}, "ground_state": {"method": "r²SCAN+U", "program": "dft", "energy_above_hull_meV_per_atom": 220, "magnetic_order": "ferrimagnetic"}, "notes_on_the_results": {"notes": ["Within 1.5 eV of the Fermi level the density of states, per eV and atom and averaged over about 0.1 eV, is highest (1.28) at the upper end of that range. Unaveraged, it is under 0.002, as in a gap or a very light band, from about +0.77 to +1.12 eV.", "The remaining notes are on the crystal's structure and ground state.", "The ground state's moments on plutonium are the spins alone, without the orbital moments that spin–orbit coupling brings. The real moments on plutonium, and their order, may be quite different, or they may vanish.", "The electrons with a U may settle in several states, and this is the lowest that a search found in this cell.", "The crystal comes out as a metal with its U, which suits insulators: a U favours moments, and an order of charges or orbitals that would open a gap can be missed.", "Spin–orbit coupling takes the ground state's density of states at the Fermi level from 0.13 to 0.17 per eV per atom."]}, "run_times": {"this_property": ["r²SCAN+U single point with density of states (18 atoms, 256 k-points, 1,575-point k-mesh for the density of states, spin-polarised): 2.1 min on 16 vCPUs (Intel Xeon)."]}}